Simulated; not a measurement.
{"formula": "ScZrAu2", "space_group": "P4/mmm", "property": "orbital make-up of the electronic states", "method": {"name": "r²SCAN, with Löwdin's projections of the states", "program": "our DFT code", "known_error": "In our tests on 61 crystals, our DFT code and VASP agreed within 0.05 eV on a centre and 1 point on a share nine times in ten, but another choice of orbitals often changes a share by 10 to 60% of itself, and typically moves a centre by 0.1 eV, or by 0.3 for an early metal's d and 0.7 for a metal's p."}, "notes": ["Our DFT code projects the states on free atoms' orbitals, made orthogonal by Löwdin's method, and our own script averages over energy, so counts and shares are approximate.", "A shell's centre is the mean energy of the middle 80% of its filled states, over all its element's atoms, and its marks are the means around their 10% and 90% points. Its count includes its share of the bonds, so a formally empty shell has one too.", "Energies are from the Fermi level, and states are counted down to −12 eV, or −17 for Sc 3d and Zr 4d. A shell may have gaps between its marks, so its centre is a mean and needn't be a level. Weight in a distant band can pull a mark far out, and the centre too.", "Densities of states are of both spins, and are converged to about 5%, except beside narrow peaks and in dips. Those at the Fermi level are averaged over about 0.1 eV, so beside a steep edge they take in its tail.", "The rest of the states lies in shells that aren't named, such as most elements' outer s, or in no orbital, as between the atoms. Most metals' empty p shells aren't projected on, so their neighbours' counts and shares take in part of that weight.", "The d shell of Sc is wide enough to take in part of the neighbours' states, so its weight in the filled states and at the Fermi level can be too high.", "These states are calculated without spin–orbit coupling, which would split Au 5d."], "caution": "The crystal's structure or ground state is in some doubt; see the notes after the results.", "values": {"filled_shells": {"Sc 3d": {"electrons_per_atom": 1.8, "centre_eV": -2.44, "lower_mark_eV": -5.9, "upper_mark_eV": -0.2}, "Zr 4d": {"electrons_per_atom": 3.1, "centre_eV": -2.4, "lower_mark_eV": -6.0, "upper_mark_eV": -0.2}, "Au 5d": {"electrons_per_atom": 9.6, "centre_eV": -5.28, "lower_mark_eV": -6.1, "upper_mark_eV": -4.1}}, "states_at_the_fermi_level_per_eV_per_atom": 0.93, "mean_states_per_eV_per_atom_in_ranges_from_the_fermi_level": {"−1.5 to 0 eV": 0.65, "−0.3 to 0 eV": 0.73, "0 to 0.3 eV": 1.06, "0 to 1.5 eV": 1.09}, "shares_at_the_fermi_level_percent": {"Zr 4d": 44, "Sc 3d": 30, "Au 5d": 8, "the rest": 19}, "states_at_the_fermi_level_per_eV_per_atom_of_its_element": {"Sc 3d": 1.11, "Zr 4d": 1.62, "Au 5d": 0.14}}, "structure": {"cell": {"a": 4.863, "c": 3.334}, "sites": [["Sc", "1a", 0, 0, 0], ["Zr", "1c", 0.5, 0.5, 0], ["Au", "2e", 0, 0.5, 0.5]], "relaxed_in": "r²SCAN", "starting_structure": "a calculated one from the Alexandria database"}, "ground_state": {"method": "r²SCAN", "program": "our DFT code", "energy_above_hull_meV_per_atom": 68, "magnetic_order": "antiferromagnetic"}, "notes_on_the_results": {"notes": ["Within 1.5 eV of the Fermi level the density of states, per eV and atom and averaged over about 0.1 eV, is highest (1.27) at +0.55 eV. Within 1.5 eV of the Fermi level it is lowest (0.48) at the lower end of that range.", "The remaining notes are on the crystal's structure and ground state.", "Another structure of this formula, one built by analogy with a form of ScZrSi₂, in space group Amm2, lies 56 meV per atom below the crystal.", "DFT often gives a metal weak moments that the real one lacks, so this one's may not be real."]}, "run_times": {"this_property": ["Our DFT code, r²SCAN single point with density of states (8 atoms, 275 k-points, 2,000-point k-mesh for the density of states, spin-polarised): 32 s on 16 vCPUs (Intel Xeon)."]}}